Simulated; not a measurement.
{"formula": "PbGeF6", "space_group": "R-3", "property": "refractive index and optical absorption", "method": {"name": "r²SCAN by independent particles, moved to HSE06's gap, without excitons, local fields, phonons or spin–orbit coupling", "program": "dft", "known_error": "In our tests on 54 crystals with direct gaps over 1.2 eV, it missed the refractive index measured below the gap by 3% on average, while Abbe numbers were about a quarter too high, and absorption near the edge was often only half the measured."}, "notes": ["If p, d or f levels of Pb form a band edge, spin–orbit coupling mixes them, which can shrink the spread between polarisations.", "The onsets share the error of HSE06's gap. In our tests on ten halides of Tl or Pb, HSE06 without spin–orbit coupling missed the measured gap by 0.3 eV on average, either way.", "In our tests on five halides of Tl or Pb, HSE06's gap with the coupling was 0.4 to 1.0 eV narrower than the measured one.", "Coordinates of k are in the reciprocal axes of the conventional cell.", "The remaining notes are on the crystal's structure and ground state.", "Without spin–orbit coupling, the gap in r²SCAN of a halide of Tl or Pb is typically about 10% too narrow.", "With spin–orbit coupling a gap in r²SCAN is usually too narrow, so it needn't be nearer the real one than the gap without."], "caution": "Some of these results are doubtful; see the notes after them.", "values": {"refractive_index_at_long_wavelengths": 1.57, "electronic_permittivity": 2.46, "refractive_index_at_589_nm": 1.59, "birefringence_at_long_wavelengths": 0.0, "birefringence_at_589_nm": 0.0, "abbe_number": 52, "onset_of_direct_absorption_at_1_per_μm_eV": 6.95, "onset_above_band_gap_eV": 0.11, "onset_of_direct_absorption_at_10_per_μm_eV": 7.21, "direct_absorption_at_589_nm_per_μm": 0, "efficiency_of_an_ideal_solar_cell_0.5_μm_thick_by_direct_absorption_percent": 0.0}, "structure": {"cell": {"a": 5.273, "c": 14.742}, "sites": [["Pb", "3a", 0, 0, 0], ["Ge", "3b", 0, 0, 0.5], ["F", "18f", -0.0345, 0.2597, 0.571]], "relaxed_in": "r²SCAN", "starting_structure": "a calculated one, made by putting other elements into a structure from the Materials Project or the Crystallography Open Database and relaxing it with the learned potential PET-OMat"}, "ground_state": {"method": "r²SCAN", "program": "dft", "energy_above_hull_meV_per_atom": 20, "magnetic_order": "none"}, "notes_on_the_results": {"notes": ["Every transition is moved up by 1.00 eV, which makes the least direct gap 6.94 eV, as in HSE06. The band gap in HSE06 is 6.84 eV, and without phonons nothing is absorbed between the two.", "The transition across r²SCAN's least direct gap, at the zone-boundary point k = (0, 0, 1.5), is allowed: its Kane energy 2|p|²/m is 2.90 eV, as a mean over polarisations (0.00 across c and 8.7 along c).", "Some polarisation reaches 1 per μm at 6.94 eV, and at 7.19 eV all of them do, a spread of 0.24 eV. By axis, it is first reached at 7.19 eV across c and 6.94 eV along c.", "Up to 14 eV, the mean ε₂, smoothed by 0.1 eV, has peaks of 3.0 at 7.5 eV, 5.0 at 8.6 eV, 2.2 at 10.4 eV and 0.74 at 13.0 eV.", "Spin–orbit coupling, which is left out, narrows the least direct gap by 0.43 eV, and may move the onsets by as much.", "The remaining notes are on the crystal's structure and ground state.", "The crystal lies 20 meV per atom above another structure of this formula, one built by analogy with a form of BaSnF₆, in space group R-3 too but with its atoms arranged differently."]}, "run_times": {"this_property": ["HSE06 single point with band energies (8 atoms, 50 k-points, bands at 3 k-points): 19 s on 16 vCPUs (AMD EPYC).", "r²SCAN single point with independent-particle optics (8 atoms, 162 k-points, 81-point k-mesh for the optics, 63 bands, k·p interpolation between the k-points): 37 s on 4 vCPUs (Intel Xeon).", "r²SCAN single point with independent-particle optics (8 atoms, 162 k-points, 1 k-point for the optics, 18 empty bands): 6 s on 4 vCPUs (Intel Xeon).", "Together these used 7.9 vCPU-minutes."]}}